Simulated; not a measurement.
{"formula": "Ca2MgNiGa6", "space_group": "P-3m1", "property": "relaxed structure and formation energy", "method": {"name": "r²SCAN", "program": "dft", "known_error": "On alloys and other crystals with few anions or none in our tests, it missed measured formation enthalpies by 0.05 eV per atom and volumes by 1.5% on average. Its competing phases and elements may have used any of our builds. Put on one zero, their energies agreed within 0.13 meV per atom in nine of ten, but about one magnetic run in fifty ended in another state."}, "notes": ["A learned potential took the relaxation's first steps, and DFT finished it. No distortion of lower symmetry was looked for, except any that an order of spins or orbitals brings, so the crystal may be unstable against one.", "The hull is built from a list of measured and predicted phases of these elements, in the same method. Most of those were relaxed by a learned potential and then loosely by DFT, which in a few left the potential's cell as it was.", "In our tests the cohesive energies of 22 transition metals missed by 0.4 eV per atom on average, and a compound carries its elements' errors in proportion.", "The states at the Fermi level are averaged over about 0.1 eV.", "Our list of phases has no other structure of this formula, so none was compared."], "structure": {"cell": {"a": 6.275, "c": 5.769}, "sites": [["Ca", "2d", "1/3", "2/3", 0.1578], ["Mg", "1a", 0, 0, 0], ["Ni", "1b", 0, 0, 0.5], ["Ga", "6i", 0.1961, 0.8039, 0.6726]], "relaxed_in": "r²SCAN", "before_relaxation": {"source": "a calculated one from the Alexandria database", "space_group": "P-3m1", "cell": {"a": 6.351, "c": 5.826}, "sites": [["Ca", "2d", "1/3", "2/3", 0.1608], ["Mg", "1a", 0, 0, 0], ["Ni", "1b", 0, 0, 0.5], ["Ga", "6i", 0.1956, 0.8044, 0.6758]]}}, "values": {"formation_energy_eV_per_atom": -0.405, "energy_above_hull_meV_per_atom": 91, "cohesive_energy_eV_per_atom": 3.16, "band_gap_eV": 0.0, "states_at_fermi_level_per_eV_per_atom": 0.37, "unenhanced_sommerfeld_coefficient_mJ_per_K2_per_mol_of_atoms": 0.86, "density_g_per_cm3": 4.91, "volume_Å3_per_atom": 19.67, "magnetic_order": "none", "dimensions_of_bonding": 3, "is_polar": false, "nearest_neighbours_Å": {"Ni–Ga": 2.35, "Mg–Ga": 2.85, "Ca–Ga": 3.17}, "neighbours": {"Ca": "12 Ga (3 at 3.17, 6 at 3.30 and 3 at 3.32 Å) and 3 Mg at 3.74 Å", "Mg": "6 Ga at 2.85 Å, 2 Ni at 2.88 Å and 6 Ca at 3.74 Å", "Ni": "6 Ga at 2.35 Å and 2 Mg at 2.88 Å", "Ga": "1 Ni at 2.35 Å, 4 Ga (2 at 2.58 and 2 at 2.92 Å), 1 Mg at 2.85 Å and 4 Ca (1 at 3.17, 2 at 3.30 and 1 at 3.32 Å)"}, "lowest_mixture_of_other_formulas": [{"formula": "CaGa2", "space_group": "P6_3/mmc", "share_of_atoms": 0.4, "formation_energy_eV_per_atom": -0.601, "structure_is_from": "the Materials Project"}, {"formula": "CaMgGa3", "space_group": "I-4m2", "share_of_atoms": 0.333, "formation_energy_eV_per_atom": -0.44, "structure_is_from": "OQMD"}, {"formula": "Ni2Ga3", "space_group": "P-3m1", "share_of_atoms": 0.167, "formation_energy_eV_per_atom": -0.426, "structure_is_from": "the Materials Project"}, {"formula": "MgNiGa", "space_group": "Cmcm", "share_of_atoms": 0.1, "formation_energy_eV_per_atom": -0.383, "structure_is_from": "our own calculations"}], "energy_above_that_mixture_meV_per_atom": 91}, "notes_on_the_results": {"notes": ["The formation energy is relative to fcc Ca, hcp Mg, ferromagnetic fcc Ni and α-Ga.", "No moments survive from a start with parallel spins."]}, "run_times": {"relaxation_and_ground_state": ["The learned potential PET-OMat, first guess at the structure, which DFT may not use (10 atoms): 10 s on 4 vCPUs (AMD EPYC).", "r²SCAN single point, 4 runs (10 atoms): from 9 s (180 k-points, light settings) to 20 s (576 k-points) on 4 vCPUs (AMD EPYC), summing to 53 s.", "r²SCAN relaxation (10 atoms, 180 k-points, 6 steps): 12 s on 16 vCPUs (AMD EPYC).", "r²SCAN single point with band energies (10 atoms, 336 k-points, bands at 142 k-points): 11 s on 16 vCPUs (AMD EPYC).", "Together these used 10 vCPU-minutes."]}}